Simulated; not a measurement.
{"formula": "Ba3Fe2PtO9", "space_group": "P-3m1", "property": "magnetic ground state among collinear orders", "method": {"name": "r²SCAN+U (U = 2.5 eV on Fe)", "program": "dft", "known_error": "On oxides and halides with a U in our tests, it told rightly whether a magnet has a net moment or is an antiferromagnet in 158 of 184, missed measured ordered moments by 0.3 μB on average, and gave an order to 10 of 11 that really have none. Its competing phases and elements may have used any of our builds. Put on one zero, their energies agreed within 0.13 meV per atom in nine of ten, but about one magnetic run in fifty ended in another state."}, "notes": ["The moments are spins alone, and a site's is that within a sphere whose radius is about 0.4 of its atom's shortest bond.", "A label such as O2 counts that element's sites, in the structure's order.", "The values with spin–orbit coupling rest on a further run, with no atom moved and the spins started along c. All the others leave it out.", "The magnetic orders were compared without spin–orbit coupling, which is strong on Pt, and can change which is lowest."], "caution": "Some of these results are doubtful; see the notes after them.", "values": {"magnetic_order": "antiferromagnetic", "kind_of_order_is_decided_in_this_method": true, "net_moment_μB_per_formula_unit": 0.0, "site_moments_μB": {"Fe": [3.82, -3.82], "Pt": [0.61, -0.61], "O2": [0.23, -0.23]}, "with_spin_orbit": {"sizes_of_spin_moments_μB": {"Fe": 3.82, "Pt": 0.54, "O": {"from": 0.0, "to": 0.2}}}, "without_it_on_the_same_k_points": {"sizes_of_spin_moments_μB": {"Fe": 3.82, "Pt": 0.61, "O": {"from": 0.0, "to": 0.23}}}, "list_of_orders": [{"order": "the ground state's order (spins opposed in all of the Fe–Fe pairs at 3.94 Å and none of the Fe–Pt pairs at 4.05 Å)", "energy_meV_per_magnetic_atom": -32}, {"order": "spins opposed in all of the Fe–Fe pairs at 3.94 Å and half of the Fe–Pt pairs at 4.05 Å", "energy_meV_per_magnetic_atom": -24}, {"order": "parallel spins (0.5 μB on Pt)", "energy_meV_per_magnetic_atom": 0}, {"order": "spins opposed in all of the Fe–Fe pairs at 3.94 Å and all of the Fe–Pt pairs at 4.05 Å (0.4 μB on Pt)", "energy_meV_per_magnetic_atom": 27}, {"order": "Fe opposed to Pt (spins opposed in none of the Fe–Fe pairs at 3.94 Å and all of the Fe–Pt pairs at 4.05 Å) (0.2 μB on Pt)", "energy_meV_per_magnetic_atom": 30}]}, "structure": {"cell": {"a": 5.698, "c": 7.019}, "sites": [["Ba", "1a", 0, 0, 0], ["Ba", "2d", "1/3", "2/3", 0.3336], ["Fe", "2d", "1/3", "2/3", 0.8547], ["Pt", "1b", 0, 0, 0.5], ["O", "3e", 0.5, 0, 0], ["O", "6i", 0.1632, 0.8368, 0.6623]], "relaxed_in": "r²SCAN+U (U = 2.5 eV on Fe)", "starting_structure": "a calculated one from the Alexandria database"}, "ground_state": {"method": "r²SCAN+U", "program": "dft", "energy_above_hull_meV_per_atom": 21}, "notes_on_the_results": {"notes": ["By their coarse meshes of k-points, the list's energies can be several meV off.", "Another structure of this formula, one built by analogy with a form of Ba₃Fe₂TiO₉, in space group P6_3mc, lies 20 meV per atom below the crystal.", "Spins are opposed in all of the Fe–Fe pairs at 3.87 Å and in none of the Fe–Pt pairs at 4.13 Å. The spins form (001) layers 2.0 to 2.5 Å apart, three up and three down. The pairs that O bridges at over 140° are Fe–O–Fe at 3.87 Å (180°), all opposed; and Fe–O–Pt at 4.13 Å (176°), all parallel.", "This is the lowest state found from 15 collinear starts. The list's distances and energies, per Fe or Pt atom, are from rougher runs with fewer k-points, on the structure relaxed from parallel spins. With the two compared states relaxed and with the full k-points, this state lies 99 meV per Fe or Pt atom below parallel spins. The list leaves out further states, from +9.1 up.", "By our own fit to the orders' energies, the couplings compete. So a non-collinear order, which this search leaves out, may be lower.", "This order ends lower than in the list, after a relaxation that shifts atoms by up to 0.09 Å.", "The electrons with a U may settle in several states, and this is the lowest that a search found in this cell.", "The ground state's Fermi level lies about 0.3 eV below a gap of about 1.9 eV, with 4 holes between them for every 30 atoms.", "The crystal comes out as a metal with its U, which suits insulators: a U favours moments, and an order of charges or orbitals that would open a gap can be missed."]}}